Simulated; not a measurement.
{"formula": "Hf2Pd2AlSb", "space_group": "I-42d", "property": "point defect", "of": {"defect": "Sn on Sb's site"}, "method": {"name": "r²SCAN supercell at one k-point, searched from several starting structures in PBEsol, corrected for its size, and set against HSE06's band edges", "program": "VASP 6.6.1, with our DFT code for the band edges and the permittivity, and pydefect 0.10.1 for the correction", "known_error": "Twenty-four acceptors' levels were 0.26 eV from measured ones on average, and mostly too deep; formation energies were 0.5 eV off for Schottky and Frenkel pairs, nearly all in halides, and a like calculation of neutral oxygen vacancies was 0.8 eV off."}, "notes": ["Charges from +1 to −1 were calculated, in a supercell of 60 atoms whose images lie 11.7 Å apart. There, at one mean-value k-point, away from Γ, VASP relaxed eight defect structures with PBEsol, and then, with r²SCAN, the best at each charge that the defect held. A relaxation stops, often at its first step in the second functional, once it is predicted to gain under 4 meV more in the first or 8 meV in the second, and that gain is counted. One that runs out of steps may have up to 50 meV left. The size correction (after Kumagai and Oba) uses a static permittivity of 22 to 23 by axis.", "This method can miss carriers that trap themselves on low-spin Co in its oxides, so it may miss one on Pd here, and a shallow level may in truth be deep.", "Only the nearest neighbours are listed, so longer bonds may be left out.", "The remaining notes are on the crystal's structure and ground state.", "In an intermetallic compound, boride, carbide or silicide of a transition metal, the gap in r²SCAN can be too wide as well as too narrow."], "values": {"host_band_gap_eV": 0.69, "stable_charges": [0, -1], "transition_levels": [{"charges": "0/-1", "above_valence_band_eV": 0.05, "below_conduction_band_eV": 0.64, "kind": "shallow acceptor"}], "formation_energy_with_fermi_level_at_valence_band_top_eV": {"0": 0.72, "-1": 0.77}, "formation_energy_with_fermi_level_in_mid_gap_eV": 0.42, "growth_for_these_energies": {"favours_the_defect": "most", "chemical_potentials_from_elements_at_0_K_eV": {"Sn": -0.82, "Sb": -0.79}, "in_equilibrium_with": ["solid HfPdAl (structure by analogy)", "solid HfPdSn from the Materials Project"]}}, "structure": {"cell": {"a": 6.245, "c": 12.492}, "sites": [["Hf", "8c", 0, 0, 0.2449], ["Pd", "8d", 0.2425, 0.25, 0.125], ["Al", "4a", 0, 0, 0], ["Sb", "4b", 0, 0, 0.5]], "relaxed_in": "r²SCAN", "starting_structure": "a calculated one from the Open Quantum Materials Database"}, "ground_state": {"method": "r²SCAN", "program": "our DFT code", "energy_above_hull_meV_per_atom": 0, "magnetic_order": "none"}, "notes_on_the_results": {"notes": ["Aligned by the mean electrostatic potential, HSE06's valence-band top lies 0.12 eV below r²SCAN's, and its conduction-band bottom 0.02 eV below r²SCAN's, whose gap is 0.59 eV with the supercell's settings. These values leave out spin–orbit coupling, which narrows the ground state's gap by 0.02 eV. Unless it is said below, a deep level stays put while those edges move, so its depth changes by that edge's shift.", "The level (0/−1) is shallow: no deeper state of its hole was found by a search that began in PBEsol, and a hydrogen-like model with a calculated band mass of 1.7 free-electron masses binds it by roughly 0.047 eV.", "At a charge of −1, it has 4 Pd at 2.75 Å and 6 Hf at 3.10 to 3.17 Å, where Sb had 4 Pd at 2.73 Å and 6 Hf at 3.12 to 3.19 Å."]}, "run_times": {"this_property": ["Our DFT code, r²SCAN single point (12 atoms, 36 k-points): 18 s on 4 vCPUs (Intel Xeon).", "Our DFT code, HSE06 single point with band energies (12 atoms, 75 k-points, bands at 5 k-points): 4.8 min on 16 vCPUs (Intel Xeon).", "Our DFT code, r²SCAN single point with band energies (12 atoms, 75 k-points, bands at 4 k-points): 27 s on 4 vCPUs (Intel Xeon).", "Our DFT code, r²SCAN DFPT Γ-point phonons, permittivity and Born charges with their ground state (12 atoms, 147 k-points, further k-points of its own for the field's response): 4.9 min on 16 vCPUs (Intel Xeon).", "pydefect, finite-size charge corrections, 7 runs: 2 s each on 4 vCPUs (Intel Xeon), summing to 14 s.", "Its runs, timed or not, include those on the perfect crystal, and any on an element, but not those behind its hull of competing phases."]}}